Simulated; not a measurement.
{"fragment": "HCOO", "formula": "CHO2", "covered_by": "Me-amd*, 4 in the cell, or 2.4 a nm²", "abbreviations": {"Me-amd": "N,N'-dimethylacetamidinate, C4H9N2"}, "face": "Ru(10-15)", "about": "Part of a network of reactions for the thermal atomic layer deposition of Ru on itself. The slab was cut from the crystal at rev-vdW-DF2's lattice (a = 2.711, c = 4.276 Å), and is 7.2 Å thick, with its lowest 50% of atoms held. It has narrow (0001) terraces, between steps of both close-packed sorts. In rev-vdW-DF2's tests of this slab with Cl, CO and an adatom, a finer k-mesh than the energies' moved an energy of adsorption by up to 0.01 eV (0.6%), a wider cell (where the site was the same) by 0.01 eV (0.6%), and more held layers by 0.13 eV (7.0%), where the percentages are of those energies' mean size.", "method": "Plane-wave PAW DFT in our DFT code. rev-vdW-DF2 made the structures and vibrations, from starts that learned potentials proposed, and r²SCAN+rVV10, optB88-vdW and RPBE are single points on those structures. optB88-vdW is close kin to rev-vdW-DF2, so their agreement shows little. RPBE has no dispersion, so it binds large fragments too weakly, to the slab and to each other. A star marks what is adsorbed. Energies are electronic, with no zero-point energy unless they say so. PET-MAD ran with D3 dispersion. The slab is Ru100, with its lowest 50 atoms held, in a cell of 1.69 nm² by 25 Å, with a dipole correction. Its k-mesh is 2×2 shifted for structures and 2×2 shifted for energies, which are extrapolated from a Gaussian smearing of 0.2 eV. Each energy had a search for lower electronic states. rev-vdW-DF2's also tested for a magnet, and the other methods have spin only where it found one. In a bond or a structure the slab's atoms are marked (s) and the layer's (l), and z is from the slab's highest atom under the layer alone. Atoms count as bonded within 1.22 times the sum of their covalent radii plus 0.1 Å, and hollows of different stacking aren't told apart. Wavenumbers are with the slab held still, so by the reduced mass the stretch of a bond to one of its atoms is too low, by up to about half where that atom is much the lighter. The layer is held still too, so the stretch of a heavy atom's bond to one of its light atoms can be several times too low. The layer's copies are spectators, and whatever the equation names is added to them. Every structure has that same count, which stay whole on the slab but are arranged anew, and its energy is taken against the layer alone, as its own search arranged it, which needn't be the lowest way. What is added can squeeze the spectators into the rest of a small cell, which can cost more than on a wide face at this coverage. Only a metal atom that is added, bare or in a complex, may bond to spectators, and not if one of its ligands is their like. Any other bond to one counts as another species, and so as another step. Whether such a layer would form, or last at a process's temperature, isn't tested here.", "the_layer_alone_in_rev-vdW-DF2": {"copies_by_their_bonds": {"N to 1 Ru (×2)": 4}}, "known_errors": ["Against 9 binding energies of H, O and small molecules on Ru, Rh and Ir, derived from measurements, the mean absolute error was 0.33 eV (29% of the mean size) in rev-vdW-DF2, 0.49 (43%) in r²SCAN+rVV10, 0.33 (29%) in optB88-vdW and 0.29 (25%) in RPBE. In rev-vdW-DF2, all of them were too strong. RPBE's error is mostly that of NH₃ and two alkanes, which it binds too weakly or not at all. In rev-vdW-DF2, 7 differences between them of over 0.2 eV (0.61 on average) were 25% off, and 100% had the right sign. So rev-vdW-DF2 missed our pass mark (0.2 eV and 25%, with differences under 50% off and 85% right in sign). Trends between faces are barely tested. No measured case had a halogen, a precursor or a large ligand, or was on Mo or a compound.", "That check is of clean faces. Among spectators only two values were checked, water's binding among O on Ru and CO's barrier to burning among O on Rh (with 0.44 of a layer, against the measured 0.5), and the mean absolute error was 0.18 eV (20% of the mean size) in rev-vdW-DF2, 0.33 (37%) in r²SCAN+rVV10, 0.18 (21%) in optB88-vdW and 0.27 (30%) in RPBE. These are too few for a pass.", "A lower arrangement may exist. A fragment that is no step's reactant has seldom had such a start.", "Of 161 random states and tops on covered faces, a search twice as long from another seed found one lower by over 0.1 eV for 29 (18%), by 1.12 eV at most, and only a higher one for 25. It found one for 1 of the 2 that had none.", "In 14 random cases with no spin in the narrower cells, VASP's r²SCAN+rVV10 gave the saddles' heights over their two ends within 0.008 eV of this program's on average (1.0% of their mean size), and 0.04 eV at worst."], "search": "The learned potential PET-MAD relaxed 66 starts, and then 32 changes to the lowest. Another learned potential relaxed the lowest again. DFT relaxed 4 of the proposed structures.", "reaction": "2 H2O(g) + CH4(g) → HCOO* + 3.5 H2(g)", "its_energy_eV": {"covered": {"rev-vdW-DF2": 0.58, "r²SCAN+rVV10": 0.65, "optB88-vdW": 0.37, "RPBE": 1.68, "range": "1.31 eV, 160% of their mean size (0.28 eV without RPBE)", "signs": "agree"}, "clean": {"rev-vdW-DF2": 0.05, "r²SCAN+rVV10": 0.09, "optB88-vdW": -0.08, "RPBE": 0.8}}, "rise_from_the_clean_face_eV": {"rev-vdW-DF2": 0.53, "r²SCAN+rVV10": 0.56, "optB88-vdW": 0.45, "RPBE": 0.88, "range": "0.43 eV, 71% of their mean size (0.11 eV without RPBE)", "signs": "agree"}, "in_rev-vdW-DF2": {"bonded": "O to 1 Ru (×2)", "bonded_on_the_clean_face": "O to 1 Ru (×2)", "bonds_to_the_slab_Å": {"O1–Ru(s)": [2.12], "O4–Ru(s)": [2.18]}, "own_bonds_Å": {"O1–C2": 1.27, "C2–H3": 1.11, "C2–O4": 1.26}, "bader_charge_e": -0.66, "bader_charges_e": {"O1": -1.14, "C2": 1.58, "H3": 0.03, "O4": -1.13}, "work_function_eV": {"the_layer_alone": 2.95, "with_it": 2.98}, "wavenumbers_cm-1": "97 133 144 278 300 317 742 946 1296 1329 1518 2881", "to_the_nearest_spectators_Å": ["O1–H(l) 2.49", "O1–H(l) 2.51", "O4–C(l) 3.13"], "structure_Å": "O1 0.00 0.00 1.78; C2 0.66 1.06 2.02; H3 0.98 1.19 3.08; O4 1.00 1.96 1.22; Ru(s) -0.64 -0.45 -0.19; Ru(s) 0.58 1.78 -0.91; H(l) -0.81 -2.01 2.99; H(l) -2.44 -0.45 1.39; C(l) 2.61 4.30 2.55"}, "notes": ["Some of the clean face's values are from a cell of another width."], "run_times": ["a search for a fragment's layers with the learned potential PET-MAD (220 atoms): 7,335 s on 16 vCPUs (AMD EPYC).", "anneals by molecular dynamics, and relaxations with a learned potential, and not DFT (160 atoms): 135 s on one shared H100.", "relaxations with a learned potential, and not DFT, 2 runs (160 to 164 atoms): 3 s each on one shared H100.", "rev-vdW-DF2 relaxation of a slab in our DFT code, 8 runs (160 to 164 atoms): 441 to 1,553 s each on 16 vCPUs (AMD EPYC, Intel Xeon).", "rev-vdW-DF2 single point on a slab in our DFT code, with a search for lower electronic states, 3 runs (160 to 164 atoms): 194 to 967 s each on 16 vCPUs (AMD EPYC, Intel Xeon).", "a search for a fragment's poses with the learned potential PET-MAD (104 atoms): 633 s on 16 vCPUs (Intel Xeon).", "a search for a fragment's poses among spectators with the learned potential PET-MAD (164 atoms): 1,172 s on 16 vCPUs (AMD EPYC).", "r²SCAN+rVV10 single point on a slab in our DFT code, with a search for lower electronic states, 2 runs (160 to 164 atoms): 316 to 352 s each on 16 vCPUs (AMD EPYC).", "optB88-vdW single point on a slab in our DFT code, with a search for lower electronic states, 2 runs (160 to 164 atoms): 80 to 108 s each on 16 vCPUs (AMD EPYC).", "RPBE single point on a slab in our DFT code, with a search for lower electronic states, 2 runs (160 to 164 atoms): 51 to 68 s each on 16 vCPUs (AMD EPYC).", "rev-vdW-DF2 force constants of an adsorbate by finite differences in our DFT code (164 atoms): 1,024 s on 16 vCPUs (AMD EPYC)."]}